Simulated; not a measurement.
{"formula": "PdSbO4", "space_group": "Pnc2", "property": "electric field gradients and quadrupole couplings", "method": {"name": "r²SCAN", "program": "dft", "known_error": "In our tests on 74 crystals, none a known magnet or with a U, 83 quadrupole couplings lay typically 10% from the measured ones, but small ones can be far off, and in four salts with nearly degenerate d orbitals Fe's Mössbauer splittings were mostly 1.6 to 3 times too large."}, "notes": ["The gradients are for atoms at rest. Vzz is the tensor's principal value of largest size. A coupling is the size of eQVzz/h, for the isotope's tabulated quadrupole moment Q (Stone, IAEA, INDC(NDS)-0833, 2021). A site's number counts its element's sites in the structure's order.", "Spin–orbit coupling is left out, which can move the gradients at and beside Sb. In our tests it moved some heavy elements' by next to nothing, and Bi's in Bi₂Se₃ by over half.", "The gradients are those of the magnetic state, whose order, uneven filling of the orbitals or slight distortion can give a site a gradient or an asymmetry that the structure's symmetry forbids. Where it makes a site's atoms differ, the largest is given. An NQR line leaves out the hyperfine field of that order, which would split it.", "The remaining notes are on the crystal's structure and ground state.", "Without a U, r²SCAN can turn an insulating oxide or halide with moments into a metal.", "r²SCAN can give a metal moments that are too large, or that the real one lacks, and can choose the wrong order."], "caution": "Some of these results are doubtful; see the notes after them.", "values": {"sites": {"Pd": {"Vzz_1e21_V_per_m2": null}, "Sb": {"Vzz_1e21_V_per_m2": -2.57, "asymmetry": 0.42, "Vzz_axis": "towards a neighbouring O", "isotope": "121Sb", "quadrupole_coupling_size_MHz": 33.7, "highest_NQR_line_MHz": 9.79}, "O1": {"Vzz_1e21_V_per_m2": -15.9, "asymmetry": 0.06, "isotope": "17O", "quadrupole_coupling_size_MHz": 9.83, "highest_NQR_line_MHz": 2.95}, "O2": {"Vzz_1e21_V_per_m2": -12.5, "asymmetry": 0.63, "isotope": "17O", "quadrupole_coupling_size_MHz": 7.72, "highest_NQR_line_MHz": 2.17}}}, "structure": {"cell": {"a": 5.305, "b": 4.599, "c": 5.607}, "sites": [["Pd", "2a", 0, 0, 0], ["Sb", "2b", 0.5, 0, 0.3045], ["O", "4c", 0.1816, 0.227, 0.257], ["O", "4c", 0.3466, 0.7415, 0.5426]], "relaxed_in": "r²SCAN", "starting_structure": "a calculated one from the Alexandria database"}, "ground_state": {"method": "r²SCAN", "program": "dft", "energy_above_hull_meV_per_atom": 23, "magnetic_order": "antiferromagnetic"}, "notes_on_the_results": {"notes": ["In 10²¹ V/m², Vzz comes out as −7.91 (asymmetry 0.13) at Pd. That isn't given as a value, since it's what is left of large parts that cancel, on which our codes have disagreed.", "By Löwdin's projections, Sb's p orbital along the axis of Vzz holds 0.58 electrons, and the two across it 0.58 each on average. These counts move charge from anions to cations, so they compare only between sites with like neighbours, and to about 0.03 electron. In our tests an imbalance of under 0.2 electron followed the gradient poorly.", "At O1 and O2, a coarser mesh of k-points may change the gradient by up to a quarter, or by 0.04 × 10²¹ V/m² where it is small.", "The remaining notes are on the crystal's structure and ground state.", "The crystal lies 23 meV per atom above another structure of this formula, one from OQMD in space group I4_1md."]}, "run_times": {"this_property": ["r²SCAN single point with electric field gradients, 2 runs (24 atoms, spin-polarised): 48 s (336 k-points) and 79 s (700 k-points) on 16 vCPUs (AMD EPYC).", "r²SCAN single point (24 atoms, 384 k-points, spin-polarised): 63 s on 16 vCPUs (AMD EPYC).", "Together these used 51 vCPU-minutes."]}}